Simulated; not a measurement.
{"material": "I4/mmm In(101) on Pnma GeSe(100)", "family": "metals on semiconductors and insulators", "design": {"substrate": "GeSe", "film": "In", "fit": 1}, "method": "One abrupt interface between two stoichiometric slabs in vacuum, at 0 K, with the film strained to the substrate. Indices are on the axes of each space group's standard setting. Each crystal was relaxed beforehand in r²SCAN+rVV10 in VASP. The learned potential PET-MAD ranked its faces and endings, and with D3 chose the arrangement, and but for magnetic metals and some other magnets set the film's thinning and inner displacements and each slab's far face, which DFT holds as they are. r²SCAN+rVV10 in our DFT code (PAW, 480 eV, dipole correction) relaxed up to 6 Å on each side of the interface, and the same atoms of each slab alone, for up to three pairs of endings. The values are those of the pair with the highest work of separation less the cost of its two cuts, which is the potential's less what the bare slabs gain in DFT. Band edges are those of the unstrained bulk crystals in HSE06, plus any spin–orbit shift from r²SCAN in VASP, lined up by the atoms' potentials in each slab's middle, and followed to the interface along any field there.", "check_against_measurements": {"summary": "The barriers were compared with published measurements on 249 pairs, whatever face was measured and with a pair's two barriers related by its measured gap, and were 0.45 eV off for electrons and 0.53 for holes (root mean square), with the largest misses on wide gaps. Their differences between two substrates under one metal beat predicting none, though for electrons only narrowly without the gaps of over 5 eV, but those between two metals on one substrate didn't: they were 0.44 eV off against 0.38, though 70% of those measured at 0.2 eV or more had the right sign. The works were compared with those of 62 pairs, mostly from liquid drops on ceramics or glass and then raised by 28% (the median by which the solid metals' calculated surface energies exceed their liquids' measured surface tensions), and were 0.76 J/m² too high on average, most of all on nitrides, SiC and diamond, and their differences were worse than predicting none (1.04 against 0.54 J/m²). The dipole is unchecked. Where two metals' barriers were calculated to differ by 0.65 eV or more, the measured difference was typically a third of that, so a ranking of metals is the calculation's, and may not hold in real contacts. The 25 electron barriers that were calculated at 0.6 eV or less, with 1.5 eV or more for holes, were 0.5 eV too low on average. About a fifth of the library was added after this comparison: most of its magnets, ordered alloys and semimetals, every crystal of over 24 atoms, and those with Pr, Nd or a noble gas. Eleven electron barriers with those metals, seven of them Cr's, were then 0.77 eV off, or 0.43 without Cr on BN, which was 2.2 eV too low. Three more were stopped unfinished.", "properties": {"electron barrier": {"bar": "missed, with an error in a change of substrate of 0.63 eV, against a bar of 0.40 and 1.31 for predicting no change", "least_change_taken_as_resolved": "0.65 eV"}, "hole barrier": {"bar": "missed, with an error in a change of substrate of 0.80 eV, against a bar of 0.40 and 1.71 for predicting no change", "least_change_taken_as_resolved": "0.8 eV"}}, "failed": {"a barrier's change between two metals on one substrate": "an error of 0.44 eV, against a bar of 0.40 and 0.38 for predicting no change", "work of separation": "an error in a change of 1.04 J/m², against a bar of 0.45 and 0.54 for predicting no change"}}, "warnings": ["Nothing tests how far the two crystals would react in time, or whether this interface could be grown. Other faces, endings or oxygen contents can give very different values."], "caution": "Some of these results are doubtful; see the notes after them.", "substrate": {"formula": "GeSe", "space_group": "Pnma", "face": "(100)", "cells_in_the_ending": 1, "outer_planes_before_relaxing": "GeSe, GeSe at 2.6 Å", "on_the_relaxed_bare_face": "each element's outermost atom lies at a depth of 0.0 Å for Ge and 0.2 Å for Se", "hse06_gap_eV": 1.33, "r2scan_rvv10_gap_without_spin_orbit_coupling_eV": 1.04, "spin_orbit_coupling_included": true, "bare_ionisation_energy_eV": 4.97, "bare_electron_affinity_eV": 3.64}, "film": {"formula": "In", "space_group": "I4/mmm", "face": "(101)", "cells_in_the_ending": 1, "outer_planes_before_relaxing": "In, In at 2.7 Å", "note": "The lattice lengths are the unstrained crystal's, and the bare levels the strained film's.", "bare_work_function_eV": 3.99}, "fit": "7 cells of In(101) on 4 of GeSe(100), with [1-2-1] along [021], in 69.2 Å² and 115 atoms; the film is strained by +3.9% and −0.1% in the plane and −3.0% along its normal", "values": {"electron_barrier_eV": 0.55, "hole_barrier_eV": 0.78, "work_of_separation_J_per_m2": 0.54, "shortest_distance_across_A": 3.07, "interface_dipole_eV": -0.2}, "standard_errors": {}, "definitions": {"electron_barrier_eV": "The substrate's conduction edge less the Fermi level.", "hole_barrier_eV": "The Fermi level less the substrate's valence edge.", "work_of_separation_J_per_m2": "The energy to part the interface into two relaxed slabs, with the film still strained.", "shortest_distance_across_A": "The shortest distance between an atom of the substrate and one of the film.", "interface_dipole_eV": "How far joining raises the film's levels against the substrate's, from where a common vacuum level puts them."}, "search": ["the learned potential PET-MAD, with D3's dispersion, relaxed 32 placings, and has a work of separation of 0.51 J/m² for this one", "GeSe ends, before relaxing and in one cell of its face, in GeSe, GeSe at 2.6 Å"], "other_endings": [], "bonding": "shortest distance across 3.07 Å (In–Ge, the film's atom first); contacts within 1.17 times their covalent radii and 0.7 Å of both atoms' shortest: none", "structure": {"cell_A": [[7.571, 4.571, 0.0], [-7.571, 4.571, 0.0], [0.0, 0.0, 51.2]], "symbols": "Ge Se Se Ge Ge Se Se Ge Ge Se Se Ge Ge Se Se Ge Ge Se Se Ge Ge Se Se Ge Ge Se Se Ge Ge Se Se Ge Ge Se Se Ge Ge Se Se Ge Ge Se Se Ge Ge Se Se Ge Ge Se Se Ge Ge Se Se Ge Ge Se Se Ge Ge Se Se Ge Ge Se Se Ge Ge Se Se Ge Ge Se Se Ge Ge Se Se Ge In In In In In In In In In In In In In In In In In In In In In In In In In In In In In In In In In In In", "substrate_atoms": 80, "positions_from_the_learned_potential_A": [[-0.95, 7.39, 6.54], [4.73, 4.54, 6.75], [-0.95, 6.83, 9.01], [-2.84, 5.12, 9.23], [6.62, 4.04, 12.06], [-2.84, 6.91, 12.33], [-0.95, 4.62, 14.55], [-2.84, 6.33, 14.82], [-0.95, 7.39, 17.51], [4.73, 4.52, 17.78], [-0.95, 6.81, 20.01], [-2.84, 5.1, 20.27], [6.62, 4.04, 22.96], [-2.84, 6.91, 23.23], [-0.95, 4.62, 25.46], [-2.84, 6.33, 25.73], [-0.89, 7.37, 28.47], [4.78, 4.49, 28.74], [-0.9, 6.82, 31.02], [-2.78, 5.1, 31.27], [2.83, 2.82, 6.54], [0.94, 4.54, 6.75], [2.84, 2.26, 9.01], [-6.63, 5.12, 9.23], [2.84, 4.04, 12.06], [0.95, 2.34, 12.33], [-4.73, 4.62, 14.55], [0.95, 1.75, 14.82], [2.84, 2.82, 17.51], [0.95, 4.52, 17.78], [2.84, 2.23, 20.01], [-6.62, 5.1, 20.27], [2.84, 4.04, 22.96], [0.95, 2.34, 23.23], [-4.73, 4.62, 25.46], [0.95, 1.75, 25.73], [2.89, 2.79, 28.5], [1.0, 4.5, 28.74], [2.88, 2.23, 31.07], [-6.57, 5.07, 31.24], [2.83, 7.39, 6.54], [-6.63, 4.54, 6.75], [2.84, 6.83, 9.01], [0.94, 5.12, 9.23], [-4.73, 4.04, 12.06], [0.95, 6.91, 12.33], [2.84, 4.62, 14.55], [0.95, 6.33, 14.82], [2.84, 7.39, 17.51], [-6.62, 4.52, 17.78], [2.84, 6.81, 20.01], [0.95, 5.1, 20.27], [-4.73, 4.04, 22.96], [0.95, 6.91, 23.23], [2.84, 4.62, 25.46], [0.95, 6.33, 25.73], [-4.67, 2.83, 28.46], [-6.58, 4.52, 28.74], [2.9, 6.8, 31.03], [0.99, 5.11, 31.24], [-0.95, 2.82, 6.54], [-2.84, 4.54, 6.75], [-0.95, 2.26, 9.01], [4.73, 5.12, 9.23], [-0.95, 4.04, 12.06], [-2.84, 2.34, 12.33], [6.62, 4.62, 14.55], [-2.84, 1.75, 14.82], [-0.95, 2.82, 17.51], [-2.84, 4.52, 17.78], [-0.95, 2.23, 20.01], [4.73, 5.1, 20.27], [-0.95, 4.04, 22.96], [-2.84, 2.34, 23.23], [6.62, 4.62, 25.46], [-2.84, 1.75, 25.73], [-0.9, 2.82, 28.48], [-2.79, 4.52, 28.74], [-0.9, 2.22, 31.07], [4.77, 5.08, 31.22], [-3.72, 4.5, 44.66], [-5.15, 5.85, 42.01], [-5.51, 3.93, 39.46], [-3.71, 4.68, 36.9], [-2.0, 5.54, 34.32], [1.69, 6.46, 44.66], [0.26, 7.8, 42.01], [-0.1, 5.89, 39.46], [1.72, 6.66, 36.86], [-4.17, 2.91, 34.19], [-0.47, 3.85, 44.66], [-1.91, 5.19, 42.01], [-2.26, 3.28, 39.46], [-0.45, 4.04, 36.93], [1.26, 4.86, 34.24], [0.61, 0.59, 44.66], [-0.83, 1.93, 42.01], [6.39, 4.58, 39.46], [0.64, 0.77, 36.87], [2.42, 1.79, 34.29], [-1.56, 7.12, 44.66], [4.58, 3.89, 42.01], [-3.34, 6.54, 39.46], [-1.48, 7.34, 36.86], [0.28, 8.31, 34.07], [4.93, 5.81, 44.66], [-4.07, 2.58, 42.01], [3.14, 5.24, 39.46], [4.96, 5.98, 36.87], [-0.89, 2.37, 34.23], [2.77, 3.2, 44.66], [1.34, 4.54, 42.01], [0.98, 2.62, 39.46], [2.83, 3.42, 36.92], [4.65, 4.26, 34.14]], "relaxed_positions_A": [[-0.95, 7.39, 6.54], [4.73, 4.54, 6.75], [-0.95, 6.83, 9.01], [-2.84, 5.12, 9.23], [6.62, 4.04, 12.06], [-2.84, 6.91, 12.33], [-0.95, 4.62, 14.55], [-2.84, 6.33, 14.82], [-0.95, 7.39, 17.51], [4.73, 4.52, 17.78], [-0.95, 6.81, 20.01], [-2.84, 5.1, 20.27], [6.62, 4.04, 22.96], [-2.84, 6.91, 23.23], [-0.95, 4.62, 25.46], [-2.84, 6.33, 25.73], [-0.91, 7.39, 28.47], [4.75, 4.51, 28.71], [-0.92, 6.83, 31.01], [-2.81, 5.12, 31.26], [2.83, 2.82, 6.54], [0.94, 4.54, 6.75], [2.84, 2.26, 9.01], [-6.63, 5.12, 9.23], [2.84, 4.04, 12.06], [0.95, 2.34, 12.33], [-4.73, 4.62, 14.55], [0.95, 1.75, 14.82], [2.84, 2.82, 17.51], [0.95, 4.52, 17.78], [2.84, 2.23, 20.01], [-6.62, 5.1, 20.27], [2.84, 4.04, 22.96], [0.95, 2.34, 23.23], [-4.73, 4.62, 25.46], [0.95, 1.75, 25.73], [2.86, 2.81, 28.47], [0.97, 4.51, 28.7], [2.86, 2.26, 31.02], [-6.59, 5.09, 31.25], [2.83, 7.39, 6.54], [-6.63, 4.54, 6.75], [2.84, 6.83, 9.01], [0.94, 5.12, 9.23], [-4.73, 4.04, 12.06], [0.95, 6.91, 12.33], [2.84, 4.62, 14.55], [0.95, 6.33, 14.82], [2.84, 7.39, 17.51], [-6.62, 4.52, 17.78], [2.84, 6.81, 20.01], [0.95, 5.1, 20.27], [-4.73, 4.04, 22.96], [0.95, 6.91, 23.23], [2.84, 4.62, 25.46], [0.95, 6.33, 25.73], [-4.7, 2.84, 28.46], [-6.6, 4.53, 28.72], [2.87, 6.82, 31.02], [0.97, 5.11, 31.22], [-0.95, 2.82, 6.54], [-2.84, 4.54, 6.75], [-0.95, 2.26, 9.01], [4.73, 5.12, 9.23], [-0.95, 4.04, 12.06], [-2.84, 2.34, 12.33], [6.62, 4.62, 14.55], [-2.84, 1.75, 14.82], [-0.95, 2.82, 17.51], [-2.84, 4.52, 17.78], [-0.95, 2.23, 20.01], [4.73, 5.1, 20.27], [-0.95, 4.04, 22.96], [-2.84, 2.34, 23.23], [6.62, 4.62, 25.46], [-2.84, 1.75, 25.73], [-0.93, 2.83, 28.46], [-2.81, 4.53, 28.71], [-0.93, 2.24, 31.04], [4.75, 5.09, 31.22], [-3.42, 5.02, 44.68], [-4.86, 6.36, 42.03], [-5.21, 4.44, 39.48], [-3.61, 4.68, 36.84], [-2.1, 5.5, 34.28], [1.98, 6.98, 44.68], [0.55, 8.32, 42.03], [0.19, 6.4, 39.48], [1.83, 6.66, 36.85], [-4.25, 2.88, 34.23], [-0.18, 4.36, 44.68], [-1.61, 5.71, 42.03], [-1.97, 3.79, 39.48], [-0.34, 4.03, 36.86], [1.16, 4.85, 34.28], [0.9, 1.1, 44.68], [-0.53, 2.44, 42.03], [6.68, 5.1, 39.48], [0.71, 0.76, 36.82], [2.28, 1.67, 34.28], [-1.26, 7.63, 44.68], [4.88, 4.4, 42.03], [-3.05, 7.06, 39.48], [-1.39, 7.31, 36.81], [0.12, 8.15, 34.15], [5.23, 6.32, 44.68], [-3.78, 3.09, 42.03], [3.44, 5.75, 39.48], [5.05, 5.99, 36.85], [-0.98, 2.28, 34.26], [3.06, 3.71, 44.68], [1.63, 5.05, 42.03], [1.28, 3.14, 39.48], [2.93, 3.4, 36.85], [4.45, 4.21, 34.21]], "largest_force_eV_per_A": 0.05}, "notes_on_the_results": {"known_limit": "Against measurements of liquid metals on crystals with a gap, this method's works of separation did worse than predicting no change. They are those of ideal, clean faces, and can be many times the measured ones, above all on diamond, SiC and nitrides. ", "warnings": ["The calculated cell of GeSe differs in shape from its measured one by over 5%, so the fit and the strains may not be the real crystal's.", "The calculated cell of In differs in shape from its measured one by over 5%, so the fit and the strains may not be the real crystal's."]}, "run_times": ["structure search with the learned potential PET-MAD and D3 (115 atoms): 156 s on 16 vCPUs (AMD EPYC).", "r²SCAN+rVV10 potentials and edges of a bulk crystal in our DFT code (8 atoms): 7 s on 16 vCPUs (AMD EPYC).", "HSE06 band edges of a bulk crystal in our DFT code (8 atoms): 10 s on 16 vCPUs (AMD EPYC).", "r²SCAN+rVV10 relaxation of a slab in our DFT code, 3 runs (35 to 115 atoms): 98 to 268 s each on 16 vCPUs (Intel Xeon).", "r²SCAN+rVV10 single point of a slab in our DFT code, 3 runs (35 to 115 atoms): 22 to 347 s each on 16 vCPUs (AMD EPYC, Intel Xeon)."]}